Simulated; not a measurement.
{"material": "monolayer Sb₂Te₃ on NiTe₂", "family": "contacts to monolayer semiconductors", "design": {"channel": "Sb2Te3", "contact": "NiTe2", "face": null}, "system": "monolayer Sb₂Te₃ on NiTe₂", "channel": "Sb₂Te₃", "contact": "NiTe₂", "contact_structure": "1T", "contact_face": "(0001)", "method": "One unstrained sheet on a slab of the contact, relaxed in r²SCAN+rVV10 by our DFT code, with 0.1 eV of Gaussian smearing, from a structure that the learned potential PET-MAD had chosen and relaxed. The free sheet's HSE06 band edges, with spin–orbit shifts from r²SCAN in VASP, are placed by the electrostatic potential at the sheet's innermost atoms. The values are the cells' weighted mean.", "check_against_measurements": {"summary": "Against published spectra of 18 monolayers on clean conductors (such as those of Bruix et al.), hole barriers were 0.20 eV off (root mean square, and 0.64 at worst), and the change from one channel to another 0.13 eV off, while three monolayer transistors' electron barriers (Xing et al. and Liu et al.) were 0.16 to 0.63 eV under the calculated ones. The change from one contact to another is much less sure: in those spectra it was 0.23 eV off, no better than predicting no change (0.20), and in devices, mostly of thicker flakes that were calculated as one sheet, it was 0.34 eV off against 0.42, a gain that rests on one laboratory's series, with only 5 of 14 large calculated changes measured at half their size or more. One more measured contact gave no result, as its relaxation didn't settle. A later comparison, with one spectrum each of MoSSe, WSSe, PtTe₂, phosphorene, arsenene and PbI₂ (such as that of Sakano et al.), was worse: their hole barriers were 0.38 eV off (0.73 for phosphorene), and a change of channel 0.41 eV, against 0.73 for predicting none. Beyond those, only the dichalcogenides of Mo and W, PtSe₂, InSe and GaSe were compared. The other properties, the metallic compounds and most of the other contacts weren't.", "properties": {"electron barrier": {"bar": "missed, with an error of 0.23 eV in a change of contact in spectra, against 0.20 for predicting no change, though it met the bar in devices and, over all the spectra, for a change of channel", "least_change_taken_as_resolved": "0.45 eV"}, "hole barrier": {"bar": "missed, with an error of 0.23 eV in a change of contact in spectra, against 0.20 for predicting no change, though it met the bar in devices and, over all the spectra, for a change of channel", "least_change_taken_as_resolved": "0.45 eV"}}, "failed": {"a barrier's change between two contacts, against spectra": "an error in a change of 0.23 eV, against a bar of 0.40 and 0.20 for predicting no change, though it beat that against devices"}}, "limits": "This is an ideal, clean and static contact to an undoped sheet, unlike a metal that is evaporated straight onto one. The free sheet's edges are moved rigidly, which leaves out the contact's screening of the gap and the mixing of their states. Barriers read from transistors can be far lower. Only pure Fe, Co and Ni have spin, and no charge density wave is looked for, though a contact's free top layer can relax into one. The sheet can shift one thin slab's work function by up to about 0.3 eV.", "definitions": "The electron barrier is the sheet's conduction edge less the Fermi level, and the hole barrier the Fermi level less its valence edge. The spacing is between the two facing planes of atoms. The work of separation parts the two without letting either relax.", "free_sheet": {"structure": "quintuple layer", "lattice_A": [4.263, 4.263], "ionisation_energy_eV": 5.16, "electron_affinity_eV": 4.426}, "values": {"electron_barrier_eV": 0.069, "hole_barrier_eV": 0.665, "work_function_of_slab_underside_eV": 4.655, "vacuum_level_change_on_adding_sheet_eV": -0.139, "rigid_work_of_separation_J_per_m2": 0.316, "spacing_between_outer_planes_A": 3.374}, "cells": [{"contact_thickness": "2 layers", "contact_strains": [-0.002, -0.002], "area_A2": 204.63, "weight": 1, "values": {"electron_barrier_eV": 0.069, "hole_barrier_eV": 0.665, "work_function_of_slab_underside_eV": 4.655, "vacuum_level_change_on_adding_sheet_eV": -0.139, "rigid_work_of_separation_J_per_m2": 0.316, "spacing_between_outer_planes_A": 3.374}, "largest_force_eV_per_A": 0.039, "structure_from_learned_potential": {"cell_A": [[-4.263, 14.769, 0.0], [-10.658, -11.076, 0.0], [0.0, 0.0, 32.859]], "symbols": ["Sb", "Sb", "Te", "Te", "Te", "Sb", "Sb", "Te", "Te", "Te", "Sb", "Sb", "Te", "Te", "Te", "Sb", "Sb", "Te", "Te", "Te", "Sb", "Sb", "Te", "Te", "Te", "Sb", "Sb", "Te", "Te", "Te", "Sb", "Sb", "Te", "Te", "Te", "Sb", "Sb", "Te", "Te", "Te", "Sb", "Sb", "Te", "Te", "Te", "Sb", "Sb", "Te", "Te", "Te", "Sb", "Sb", "Te", "Te", "Te", "Sb", "Sb", "Te", "Te", "Te", "Sb", "Sb", "Te", "Te", "Te", "Te", "Te", "Te", "Te", "Te", "Te", "Te", "Te", "Te", "Te", "Te", "Te", "Te", "Te", "Te", "Te", "Ni", "Ni", "Ni", "Ni", "Ni", "Ni", "Ni", "Ni", "Ni", "Ni", "Ni", "Ni", "Ni", "Ni", "Ni", "Ni", "Te", "Te", "Te", "Te", "Te", "Te", "Te", "Te", "Te", "Te", "Te", "Te", "Te", "Te", "Te", "Te", "Te", "Te", "Te", "Te", "Te", "Te", "Te", "Te", "Te", "Te", "Te", "Te", "Te", "Te", "Te", "Te", "Ni", "Ni", "Ni", "Ni", "Ni", "Ni", "Ni", "Ni", "Ni", "Ni", "Ni", "Ni", "Ni", "Ni", "Ni", "Ni", "Te", "Te", "Te", "Te", "Te", "Te", "Te", "Te", "Te", "Te", "Te", "Te", "Te", "Te", "Te", "Te"], "positions_A": [[-14.302, -7.65, 20.131], [-14.314, -5.176, 24.138], [-12.173, -6.414, 22.136], [-14.31, -7.653, 25.839], [-14.296, -5.158, 18.433], [-16.426, -3.927, 20.169], [-16.439, -1.481, 24.139], [-14.298, -2.713, 22.17], [-16.442, -3.955, 25.844], [-16.437, -1.445, 18.438], [-18.588, -0.233, 20.158], [-18.577, 2.206, 24.137], [-16.448, 0.962, 22.142], [-18.589, -0.253, 25.837], [-18.603, 2.214, 18.418], [-12.189, -3.954, 20.147], [-12.185, -1.493, 24.147], [-10.065, -2.71, 22.167], [-12.179, -3.963, 25.857], [-12.183, -1.492, 18.418], [-14.305, -0.254, 20.145], [-14.31, 2.193, 24.14], [-12.184, 0.957, 22.172], [-14.324, -0.256, 25.859], [-14.287, 2.175, 18.437], [-16.45, 3.423, 20.138], [-16.454, 5.89, 24.137], [-14.314, 4.641, 22.13], [-16.458, 3.432, 25.84], [-16.437, 5.852, 18.418], [-10.046, -0.268, 20.146], [-10.046, 2.188, 24.137], [-7.923, 0.982, 22.135], [-10.042, -0.25, 25.856], [-10.011, 2.182, 18.44], [-12.163, 3.406, 20.177], [-12.186, 5.882, 24.133], [-10.038, 4.661, 22.135], [-12.185, 3.433, 25.843], [-12.162, 5.834, 18.47], [-14.326, 7.098, 20.153], [-14.331, 9.585, 24.138], [-12.191, 8.352, 22.132], [-14.316, 7.113, 25.836], [-14.354, 9.564, 18.44], [-5.789, -0.248, 20.127], [-5.786, 2.198, 24.138], [-3.656, 0.97, 22.118], [-5.785, -0.25, 25.838], [-5.756, 2.224, 18.411], [-7.887, 3.435, 20.151], [-7.909, 5.895, 24.133], [-5.765, 4.675, 22.128], [-7.908, 3.438, 25.837], [-7.864, 5.937, 18.463], [-10.045, 7.128, 20.184], [-10.058, 9.594, 24.131], [-7.914, 8.367, 22.137], [-10.05, 7.126, 25.827], [-10.1, 9.615, 18.469], [-12.21, 10.819, 20.172], [-12.193, 13.277, 24.139], [-10.07, 12.062, 22.126], [-12.183, 10.821, 25.84], [-12.217, 13.281, 18.434], [-3.204, 11.08, 15.151], [-5.87, 8.243, 15.087], [-2.114, 7.38, 15.15], [-8.578, 5.514, 15.01], [-4.835, 4.593, 15.12], [-1.05, 3.747, 15.108], [-11.24, 2.812, 15.088], [-7.494, 1.828, 15.116], [-3.72, 0.928, 15.15], [0.0, 0.057, 15.111], [-10.107, -0.908, 15.149], [-6.334, -1.871, 15.108], [-2.623, -2.796, 15.107], [-8.986, -4.587, 15.073], [-5.278, -5.574, 14.998], [-7.986, -8.247, 14.998], [-3.718, 8.916, 13.826], [-6.411, 6.116, 13.747], [-2.688, 5.246, 13.807], [-9.09, 3.345, 13.748], [-5.344, 2.436, 13.804], [-1.604, 1.579, 13.797], [-11.728, 0.613, 13.824], [-7.976, -0.337, 13.806], [-4.214, -1.233, 13.797], [-4.766, 12.636, 13.804], [-10.646, -3.062, 13.819], [-6.876, -3.997, 13.732], [-7.405, 9.83, 13.74], [-9.598, -6.715, 13.734], [-10.121, 7.073, 13.66], [-12.807, 4.341, 13.74], [-12.253, -1.536, 12.523], [-4.271, 6.776, 12.491], [-11.228, -5.189, 12.485], [-6.939, 3.951, 12.464], [-3.224, 3.092, 12.498], [-10.152, -8.881, 12.455], [-9.594, 1.178, 12.49], [-5.841, 0.282, 12.498], [-2.098, -0.586, 12.495], [-13.307, 2.159, 12.487], [-8.515, -2.466, 12.483], [-4.733, -3.369, 12.455], [-5.272, 10.48, 12.489], [-7.462, -6.127, 12.408], [-7.961, 7.686, 12.415], [-10.668, 4.897, 12.415], [-3.198, 11.076, 9.626], [-5.862, 8.307, 9.626], [-2.132, 7.384, 9.626], [-8.527, 5.538, 9.626], [-4.796, 4.615, 9.626], [-1.066, 3.692, 9.626], [-11.191, 2.769, 9.626], [-7.461, 1.846, 9.626], [-3.73, 0.923, 9.626], [0.0, 0.0, 9.626], [-10.125, -0.923, 9.626], [-6.395, -1.846, 9.626], [-2.665, -2.769, 9.626], [-9.06, -4.615, 9.626], [-5.329, -5.538, 9.626], [-7.994, -8.307, 9.626], [-3.73, 8.923, 8.336], [-6.395, 6.154, 8.336], [-2.665, 5.23, 8.336], [-9.06, 3.384, 8.336], [-5.329, 2.461, 8.336], [-1.599, 1.538, 8.336], [-11.724, 0.615, 8.336], [-7.994, -0.308, 8.336], [-4.263, -1.231, 8.336], [-4.796, 12.615, 8.336], [-10.658, -3.077, 8.336], [-6.928, -4.0, 8.336], [-7.461, 9.846, 8.336], [-9.592, -6.769, 8.336], [-10.125, 7.077, 8.336], [-12.79, 4.308, 8.336], [-12.257, -1.538, 7.0], [-4.263, 6.769, 7.0], [-11.191, -5.23, 7.0], [-6.928, 4.0, 7.0], [-3.198, 3.077, 7.0], [-10.125, -8.923, 7.0], [-9.592, 1.231, 7.0], [-5.862, 0.308, 7.0], [-2.132, -0.615, 7.0], [-13.323, 2.154, 7.0], [-8.527, -2.461, 7.0], [-4.796, -3.384, 7.0], [-5.329, 10.461, 7.0], [-7.461, -6.154, 7.0], [-7.994, 7.692, 7.0], [-10.658, 4.923, 7.0]]}, "structure_after_dft": {"cell_A": [[-4.263, 14.769, 0.0], [-10.658, -11.076, 0.0], [0.0, 0.0, 32.859]], "symbols": ["Sb", "Sb", "Te", "Te", "Te", "Sb", "Sb", "Te", "Te", "Te", "Sb", "Sb", "Te", "Te", "Te", "Sb", "Sb", "Te", "Te", "Te", "Sb", "Sb", "Te", "Te", "Te", "Sb", "Sb", "Te", "Te", "Te", "Sb", "Sb", "Te", "Te", "Te", "Sb", "Sb", "Te", "Te", "Te", "Sb", "Sb", "Te", "Te", "Te", "Sb", "Sb", "Te", "Te", "Te", "Sb", "Sb", "Te", "Te", "Te", "Sb", "Sb", "Te", "Te", "Te", "Sb", "Sb", "Te", "Te", "Te", "Te", "Te", "Te", "Te", "Te", "Te", "Te", "Te", "Te", "Te", "Te", "Te", "Te", "Te", "Te", "Te", "Ni", "Ni", "Ni", "Ni", "Ni", "Ni", "Ni", "Ni", "Ni", "Ni", "Ni", "Ni", "Ni", "Ni", "Ni", "Ni", "Te", "Te", "Te", "Te", "Te", "Te", "Te", "Te", "Te", "Te", "Te", "Te", "Te", "Te", "Te", "Te", "Te", "Te", "Te", "Te", "Te", "Te", "Te", "Te", "Te", "Te", "Te", "Te", "Te", "Te", "Te", "Te", "Ni", "Ni", "Ni", "Ni", "Ni", "Ni", "Ni", "Ni", "Ni", "Ni", "Ni", "Ni", "Ni", "Ni", "Ni", "Ni", "Te", "Te", "Te", "Te", "Te", "Te", "Te", "Te", "Te", "Te", "Te", "Te", "Te", "Te", "Te", "Te"], "positions_A": [[-14.308, -7.648, 20.111], [-14.31, -5.176, 24.116], [-12.177, -6.413, 22.129], [-14.305, -7.652, 25.811], [-14.299, -5.169, 18.411], [-16.433, -3.938, 20.151], [-16.434, -1.482, 24.121], [-14.299, -2.715, 22.161], [-16.446, -3.962, 25.817], [-16.445, -1.453, 18.424], [-18.585, -0.239, 20.143], [-18.574, 2.206, 24.117], [-16.446, 0.963, 22.135], [-18.591, -0.263, 25.812], [-18.602, 2.217, 18.403], [-12.19, -3.954, 20.126], [-12.184, -1.491, 24.12], [-10.064, -2.71, 22.155], [-12.169, -3.963, 25.828], [-12.183, -1.491, 18.4], [-14.31, -0.255, 20.123], [-14.31, 2.193, 24.118], [-12.184, 0.957, 22.16], [-14.327, -0.263, 25.83], [-14.303, 2.177, 18.414], [-16.45, 3.426, 20.116], [-16.452, 5.891, 24.116], [-14.317, 4.641, 22.118], [-16.456, 3.429, 25.812], [-16.449, 5.857, 18.404], [-10.046, -0.263, 20.126], [-10.048, 2.186, 24.118], [-7.923, 0.978, 22.129], [-10.043, -0.244, 25.828], [-10.014, 2.19, 18.425], [-12.172, 3.417, 20.157], [-12.187, 5.884, 24.123], [-10.041, 4.655, 22.111], [-12.188, 3.44, 25.816], [-12.174, 5.85, 18.459], [-14.329, 7.106, 20.139], [-14.328, 9.591, 24.121], [-12.193, 8.354, 22.106], [-14.307, 7.116, 25.81], [-14.349, 9.563, 18.427], [-5.79, -0.253, 20.106], [-5.784, 2.198, 24.116], [-3.657, 0.968, 22.115], [-5.785, -0.251, 25.811], [-5.762, 2.215, 18.398], [-7.895, 3.432, 20.134], [-7.908, 5.892, 24.123], [-5.766, 4.671, 22.12], [-7.913, 3.443, 25.811], [-7.875, 5.924, 18.452], [-10.048, 7.125, 20.184], [-10.054, 9.594, 24.121], [-7.911, 8.365, 22.112], [-10.051, 7.124, 25.806], [-10.087, 9.61, 18.46], [-12.2, 10.819, 20.157], [-12.191, 13.281, 24.117], [-10.067, 12.061, 22.116], [-12.174, 10.819, 25.813], [-12.21, 13.287, 18.412], [-3.204, 11.08, 15.099], [-5.877, 8.252, 15.039], [-2.124, 7.377, 15.098], [-8.576, 5.515, 14.973], [-4.834, 4.589, 15.07], [-1.051, 3.731, 15.062], [-11.229, 2.803, 15.034], [-7.487, 1.831, 15.065], [-3.724, 0.925, 15.092], [-0.0, 0.052, 15.063], [-10.108, -0.918, 15.096], [-6.342, -1.871, 15.059], [-2.636, -2.794, 15.062], [-8.999, -4.599, 15.022], [-5.29, -5.574, 14.963], [-7.987, -8.258, 14.962], [-3.725, 8.917, 13.777], [-6.413, 6.122, 13.707], [-2.687, 5.242, 13.765], [-9.085, 3.352, 13.702], [-5.346, 2.439, 13.753], [-1.603, 1.571, 13.75], [-11.728, 0.608, 13.772], [-7.981, -0.336, 13.76], [-4.225, -1.236, 13.748], [-4.772, 12.632, 13.764], [-10.653, -3.069, 13.768], [-6.887, -4.001, 13.692], [-7.42, 9.833, 13.7], [-9.598, -6.73, 13.692], [-10.124, 7.072, 13.632], [-12.803, 4.334, 13.699], [-12.258, -1.541, 12.496], [-4.275, 6.772, 12.469], [-11.23, -5.202, 12.46], [-6.939, 3.956, 12.436], [-3.223, 3.087, 12.477], [-10.15, -8.891, 12.428], [-9.593, 1.179, 12.464], [-5.847, 0.281, 12.474], [-2.104, -0.591, 12.474], [-13.31, 2.156, 12.464], [-8.52, -2.472, 12.459], [-4.746, -3.374, 12.428], [-5.283, 10.48, 12.466], [-7.464, -6.136, 12.383], [-7.97, 7.687, 12.39], [-10.666, 4.899, 12.389], [-3.198, 11.076, 9.678], [-5.862, 8.307, 9.678], [-2.132, 7.384, 9.678], [-8.527, 5.538, 9.678], [-4.796, 4.615, 9.678], [-1.066, 3.692, 9.678], [-11.191, 2.769, 9.678], [-7.461, 1.846, 9.678], [-3.73, 0.923, 9.678], [0.0, 0.0, 9.678], [-10.125, -0.923, 9.678], [-6.395, -1.846, 9.678], [-2.665, -2.769, 9.678], [-9.06, -4.615, 9.678], [-5.329, -5.538, 9.678], [-7.994, -8.307, 9.678], [-3.73, 8.923, 8.394], [-6.395, 6.154, 8.394], [-2.665, 5.23, 8.394], [-9.06, 3.384, 8.394], [-5.329, 2.461, 8.394], [-1.599, 1.538, 8.394], [-11.724, 0.615, 8.394], [-7.994, -0.308, 8.394], [-4.263, -1.231, 8.394], [-4.796, 12.615, 8.394], [-10.658, -3.077, 8.394], [-6.928, -4.0, 8.394], [-7.461, 9.846, 8.394], [-9.592, -6.769, 8.394], [-10.125, 7.077, 8.394], [-12.79, 4.308, 8.394], [-12.257, -1.538, 7.068], [-4.263, 6.769, 7.068], [-11.191, -5.23, 7.068], [-6.928, 4.0, 7.068], [-3.198, 3.077, 7.068], [-10.125, -8.923, 7.068], [-9.592, 1.231, 7.068], [-5.862, 0.308, 7.068], [-2.132, -0.615, 7.068], [-13.323, 2.154, 7.068], [-8.527, -2.461, 7.068], [-4.796, -3.384, 7.068], [-5.329, 10.461, 7.068], [-7.461, -6.154, 7.068], [-7.994, 7.692, 7.068], [-10.658, 4.923, 7.068]]}}], "notes_on_the_results": {"notes": ["the contact's top layer has distorted, by up to 0.10 Å, as in a charge density wave that fits this cell or by the sheet's pull, while the slab's bottom was held flat, so the barriers and the step in the vacuum level include any change that this makes in the contact"]}, "run_times": ["starting structure from the learned potential PET-MAD (161 atoms): 40 s on 16 vCPUs (AMD EPYC).", "r²SCAN+rVV10 relaxation in our DFT code (161 atoms): 1,371 s on 60 vCPUs (AMD EPYC).", "r²SCAN+rVV10 single point in our DFT code (161 atoms): 386 s on 60 vCPUs (AMD EPYC).", "r²SCAN+rVV10 single points on the whole and its two parts in our DFT code (161 atoms): 649 s on 60 vCPUs (Intel Xeon)."]}